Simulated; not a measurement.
{"formula": "Fe5O4F8", "space_group": "Cmmm", "property": "electronic permittivity and Born charges", "method": {"name": "HSE06 perturbation theory, with the ions held, on the structure from r²SCAN+U (U = 2.5 eV on Fe), in its magnetic order", "program": "dft", "known_error": "In our tests of HSE06 on 15 magnetic insulators, beside four in which it gave no value or didn't finish, the electronic permittivity was typically 6% from the measured one, and no crystal's mean error was much over 10%, except in two compounds of Eu, whose values were 20 and 51% too high."}, "notes": ["The indices and the reflectance, at normal incidence, hold well below the gap and above the vibrations, and the polarisability is by Clausius and Mossotti's relation. A single permittivity is a mean over directions, and the single index and the reflectance follow from the mean electronic permittivity. The principal indices are listed lowest first, and the birefringence is their spread.", "Tensors have x along a and y in the plane of a and b, and a Born tensor is that of the atom at its site's listed position, with a row for each direction of the field. An element's sites are numbered in the structure's order.", "The structure's stability wasn't tested in HSE06.", "The remaining notes are on the crystal's structure and ground state.", "In our tests on five chlorides and bromides, the gap in r²SCAN with a U was up to 1.5 eV too narrow. We have tested no fluoride, whose gap may be several eV too narrow.", "r²SCAN+U can choose the wrong magnetic order, or give one to a crystal that really has none."], "caution": "Some of these results are doubtful; see the notes after them.", "structure": {"cell": {"a": 6.369, "b": 6.869, "c": 8.789}, "sites": [["Fe", "2a", 0, 0, 0], ["Fe", "4k", 0, 0, 0.327], ["Fe", "4l", 0, 0.5, 0.1804], ["O", "8o", 0.1958, 0, 0.156], ["F", "4h", 0.194, 0, 0.5], ["F", "4i", 0, 0.3091, 0], ["F", "8n", 0, 0.2889, 0.322]], "relaxed_in": "r²SCAN+U (U = 2.5 eV on Fe)", "starting_structure": "a calculated one from the Materials Project"}, "values": {"electronic_permittivity": 4.01, "refractive_index": 2.0, "principal_refractive_indices": [1.753, 2.007, 2.223], "birefringence": 0.47, "reflectance_below_the_gap": 0.112, "electronic_polarisability_Å3_per_formula_unit": 23.0, "electronic_permittivity_tensor": [[4.94, 0, 0], [0, 3.07, 0], [0, 0, 4.03]], "born_charges_e": [{"site": "Fe1", "mean": 3.71, "tensor": [[4.62, 0, 0], [0, 3.15, 0], [0, 0, 3.36]]}, {"site": "Fe2", "mean": 3.83, "tensor": [[2.24, 0, 0], [0, 3.57, 0], [0, 0, 5.67]]}, {"site": "Fe3", "mean": 4.01, "tensor": [[5.92, 0, 0], [0, 3.59, 0], [0, 0, 2.51]]}, {"site": "O", "mean": -2.12, "tensor": [[-3.53, 0, -0.94], [0, -0.92, 0], [-0.6, 0, -1.91]]}, {"site": "F1", "mean": -1.53, "tensor": [[-0.94, 0, 0], [0, -0.64, 0], [0, 0, -3.0]]}, {"site": "F2", "mean": -1.25, "tensor": [[-0.91, 0, 0], [0, -1.96, 0], [0, 0, -0.89]]}, {"site": "F3", "mean": -1.34, "tensor": [[-0.78, 0, 0], [0, -2.15, 0.54], [0, 0.43, -1.08]]}]}, "ground_state": {"method": "r²SCAN+U", "program": "dft", "energy_above_hull_meV_per_atom": 63, "magnetic_order": "ferrimagnetic", "kind_of_order_is_decided_in_this_method": false}, "notes_on_the_results": {"notes": ["Where the gap without exact exchange is narrow or closed, as it is here, HSE06's electronic permittivity can be far off.", "The remaining notes are on the crystal's structure and ground state.", "Learned potentials relaxed some other structures of this formula and put them higher, and DFT didn't calculate them, so one may still be lower.", "The magnetic order is undecided, since the lowest states are too close to rank with confidence.", "The gap depends on the order: in r²SCAN+U and on the same k-points, another state, with opposed spins and no net moment, has a gap that is 0.10 eV wider."]}, "run_times": {"this_property": ["HSE06 single point (17 atoms, 48 k-points, spin-polarised): 4.4 min on 16 vCPUs (Intel Xeon).", "HSE06 DFPT permittivity and Born charges with their ground state (17 atoms, 48 k-points, further k-points of its own for the field's response, spin-polarised): 8.0 min on 32 vCPUs (Intel Xeon).", "Together these used 5.5 vCPU-hours."]}}